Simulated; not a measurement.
{"formula": "LaAu2", "space_group": "P6/mmm", "property": "optical response and colour of a metal", "method": {"name": "r²SCAN", "program": "dft", "known_error": "In our tests on 21 metals, its reflectance near 633 nm missed the measured one by 4 percentage points in the median, but by 19 to 28 in copper, TiN and AuAl₂, and in an earlier test by 38 in VN."}, "notes": ["The spectrum is that of independent particles, without local fields or spin–orbit coupling. The free electrons' damping isn't calculated, but taken as 0.1 eV. The transitions between bands are smeared by 0.1 eV, and their lifetimes, which would smooth peaks and dips, are left out.", "A reflectance is a flat surface's at normal incidence, and the colour is that of its mirror reflection in daylight. They and ε are means over polarisations. The film is free-standing and has that mean ε, and the sunlight is AM1.5G. The sphere is far smaller than the wavelength, and a value for a range is a mean over photon energy. The dip is the lowest clear local minimum from 390 to 750 nm, and its place is only rough.", "r²SCAN puts the filled d bands of Au too high, so any transitions from them begin too low, in a true metal by some tenths of an eV. r²SCAN misplaces the f levels of La, so the transitions from or to them are unreliable.", "The lowest plasmon is taken as the first energy at which ε₁ rises through zero with an ε₂ under 2, or under 5 if that zero is sharp. The strongest peak of energy loss can lie far higher."], "values": {"unscreened_plasma_energy_of_free_electrons_eV": 4.97, "least_unscreened_plasma_energy_over_polarisations_eV": 4.25, "polarisation_of_plasmon_and_onset": "across c", "lowest_plasmon_eV": 2.97, "interband_onset_eV": null, "width_of_clear_window_above_plasmon_eV": 0.0, "reflectance_percent": {"450 nm": 48, "550 nm": 47, "633 nm": 64, "650 nm": 67}, "permittivity_at_633_nm": {"ε1": -7.5, "ε2": 7.0}, "dip_in_reflectance": {"wavelength_nm": 400, "reflectance_percent": 21}, "interband_ε2": {"0.5 eV": 50, "0.75 eV": 44, "1 eV": 31, "1.25 eV": 27, "1.5 eV": 23, "2 eV": 6.5, "3 eV": 4.0, "5 eV": 6.7}, "plasmonic_quality_−ε1/ε2_at_633_nm": 1.1, "colour_CIELAB": {"L*": 77, "a*": 6, "b*": 6, "C*": 8}, "sunlight_absorbed_by_an_opaque_piece_percent": 38, "daylight_through_a_10_nm_film_percent": 45, "width_of_hyperbolic_range_eV": 0.0, "absorption_of_a_small_sphere_in_water_um2_per_um3": {"400 to 700 nm": 33, "700 to 1350 nm": 4.8}, "mean_interband_ε2_from_800_to_2500_nm": 34}, "structure": {"cell": {"a": 4.757, "c": 3.721}, "sites": [["La", "1a", 0, 0, 0], ["Au", "2d", "1/3", "2/3", 0.5]], "relaxed_in": "r²SCAN", "starting_structure": "a calculated one from the Materials Project"}, "ground_state": {"method": "r²SCAN", "program": "dft", "energy_above_hull_meV_per_atom": 0, "magnetic_order": "none"}, "notes_on_the_results": {"notes": ["The free electrons' plasma energy is 4.97 eV (5.3 across c and 4.3 along c). The plasmon is given for light polarised across c, where the crystal conducts best. With the transitions between bands, the lowest plasmon lies at 2.97 eV, where that polarisation's ε₁ rises through zero and ε₂, with the free electrons' part, is 3.3. With such a loss a zero counts only if its width is under a fifth of its energy, and this one's is 0.44 eV. By axis, the lowest plasmons are: 2.97 eV across c and 6.70 eV (a zero at 2.08 eV is too damped) along c.", "Up to 8 eV, the mean ε₂ of the transitions between bands has local peaks of 9.2 at 2.4 eV, 9.8 at 3.9 eV and 9.0 at 5.8 eV. For light polarised across c, the ε₂ of the transitions between bands is already over 1 at 0.3 eV, the lowest energy that is looked at, so no onset is given. It is over 1 at the plasmon, so no clear window, in which it would stay under 1, opens there.", "At 633 nm, by axis, ε is −9.9 + 6.9i across c and −2.7 + 7.0i along c. Depending on the polarisation, it reflects 72% across c and 47% along c, a contrast of 26 points by the unrounded values.", "Between 0.5 and 5 eV, a small sphere of it in water absorbs with its most prominent peak at 2.82 eV, where its cross-section for each volume is 61 μm² per μm³ and ε is −2.4 + 3.9i for the polarisation that absorbs most. The sphere's plasmon needs ε₁ near −3.5 and a small ε₂.", "From 6.71 eV to 7.19 eV, ε₁ is negative for one polarisation and positive for another, and that is the widest of several such stretches. But to count as hyperbolic it has to be larger in size than ε₂ in both, and no such range is 0.05 eV wide. Within that stretch it comes nearest at 6.92 eV, where ε is −1.8 + 4.1i across c and 0.79 + 3.8i along c.", "The remaining notes are on the crystal's structure and ground state.", "The crystal's relaxation began in space group Imma with 6 atoms in the primitive cell, and ended within 0.03 Å of the higher symmetry of space group P6/mmm."]}, "run_times": {"this_property": ["r²SCAN single point with independent-particle optics (3 atoms, 972 k-points, 34 empty bands): 4.2 min on 4 vCPUs (AMD EPYC)."]}}